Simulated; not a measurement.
{"formula": "NbSeBr3", "space_group": "P2/c", "property": "electric field gradients and quadrupole couplings", "method": {"name": "r²SCAN+rVV10", "program": "dft", "known_error": "In our tests on 74 crystals, 83 quadrupole couplings of various elements lay typically 10% from the measured ones, and within 25% four times in five, though small ones can be far off."}, "notes": ["The gradients are for atoms at rest. Vzz is the tensor's principal value of largest size. A coupling is the size of eQVzz/h, for the isotope's tabulated quadrupole moment Q (Stone, IAEA, INDC(NDS)-0833, 2021). A site's number counts its element's sites in the structure's order."], "caution": "Some of these results are doubtful; see the notes after them.", "structure": {"cell": {"a": 6.604, "b": 6.921, "c": 12.538, "beta": 99.07}, "sites": [["Nb", "4g", 0.0709, 0.142, 0.15], ["Se", "4g", 0.1637, 0.4143, 0.2996], ["Br", "4g", 0.1566, 0.1877, 0.5439], ["Br", "4g", 0.2556, 0.0639, 0.8074], ["Br", "4g", 0.3648, 0.2962, 0.0736]], "relaxed_in": "r²SCAN+rVV10", "starting_structure": "a calculated one from the Materials Project"}, "values": {"sites": {"Nb": {"Vzz_1e21_V_per_m2": -12.7, "asymmetry": 0.19, "isotope": "93Nb", "quadrupole_coupling_size_MHz": 98.5, "highest_NQR_line_MHz": 16.4}, "Se": {"Vzz_1e21_V_per_m2": 39.2, "asymmetry": 0.21}, "Br1": {"Vzz_1e21_V_per_m2": -23.3, "asymmetry": 0.65, "Vzz_axis": "at 86° to its shortest bond (to Nb)", "isotope": "79Br", "quadrupole_coupling_size_MHz": 174, "highest_NQR_line_MHz": 92.8}, "Br2": {"Vzz_1e21_V_per_m2": -23.2, "asymmetry": 0.69, "Vzz_axis": "at 89° to its shortest bond (to Nb)", "isotope": "79Br", "quadrupole_coupling_size_MHz": 174, "highest_NQR_line_MHz": 93.3}, "Br3": {"Vzz_1e21_V_per_m2": -21.7, "asymmetry": 0.82, "Vzz_axis": "at 89° to its shortest bond (to Nb)", "isotope": "79Br", "quadrupole_coupling_size_MHz": 162, "highest_NQR_line_MHz": 89.7}}}, "ground_state": {"method": "r²SCAN+rVV10", "program": "dft", "energy_above_hull_meV_per_atom": 0, "magnetic_order": "none"}, "notes_on_the_results": {"notes": ["By Löwdin's projections, Br1's p orbital along the axis of Vzz holds 1.90 electrons, and the two across it 1.70 each on average; Br2's p orbital along the axis of Vzz holds 1.86 electrons, and the two across it 1.68 each on average; Br3's p orbital along the axis of Vzz holds 1.91 electrons, and the two across it 1.72 each on average. These counts move charge from anions to cations, so they compare only between sites with like neighbours, and to about 0.03 electron. In our tests an imbalance of under 0.2 electron followed the gradient poorly.", "Where the asymmetry is near 1, Vzz's sign and axis say little.", "The remaining notes are on the crystal's structure and ground state.", "At its size, the gap in r²SCAN+rVV10 is typically 20 to 40% too narrow, by our tests, and can be under half the real one."]}, "run_times": {"this_property": ["r²SCAN+rVV10 single point with electric field gradients (20 atoms, 72 k-points): 15 s on 16 vCPUs (AMD EPYC).", "r²SCAN+rVV10 single point (20 atoms, 72 k-points): 18 s on 16 vCPUs (AMD EPYC).", "Together these used 8.8 vCPU-minutes."]}}